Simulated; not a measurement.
{"formula": "Cm2Sb", "space_group": "I4/mmm", "property": "Mössbauer parameters", "of": {"nucleus": "121Sb"}, "method": {"name": "r²SCAN+rVV10", "program": "dft", "known_error": "In our tests its isomer shifts missed 16 measured ones by 0.5 mm/s on average, and its quadrupole couplings missed 83 measured ones of various elements, three of them Sb's, by 10% in the median."}, "notes": ["The parameters are for atoms at rest. Velocities are for the γ ray of 37.13 keV. The coupling is eQVzz, for the ground level's tabulated quadrupole moment Q of −543 mb (Stone, IAEA, INDC(NDS)-0833, 2021).", "The hyperfine field rests on the calculated magnetic order, leaves out its orbital and dipolar parts, and isn't given as a value. At Sb in Pd₂MnSb it was 15% too large (Phys. Rev. C 13, OSTI 7362589).", "The isomer shift is against InSb, from the density at the nucleus by a straight line that is fitted to the measured shifts of 16 sites. In our tests that line put InSb itself at +0.47 mm/s, and not at zero. How well it ranks similar crystals hasn't been tested.", "Spin–orbit coupling is left out, which can move the gradients at and beside Cm and Sb. In our tests it moved some heavy elements' by next to nothing, and Bi's in Bi₂Se₃ by over half.", "The gradients are those of the magnetic state, whose order, uneven filling of the orbitals or slight distortion can give a site a gradient or an asymmetry that the structure's symmetry forbids.", "The remaining notes are on the crystal's structure and ground state.", "Nearly all the compounds of Cm from which the hull is built are copies of like elements' compounds, so a missing competing phase is likelier than usual."], "caution": "The crystal's structure or ground state is in some doubt; see the notes after the results.", "values": {"sites": {"Sb": {"isomer_shift_mm_per_s": 1.74, "quadrupole_coupling_mm_per_s": 0.21, "Vzz_1e21_V_per_m2": -0.49, "asymmetry": 0, "Vzz_axis": "along c (towards a neighbouring Cm)", "contact_hyperfine_field_T": null}}}, "structure": {"cell": {"a": 4.515, "c": 17.225}, "sites": [["Cm", "4c", 0, 0.5, 0], ["Cm", "4e", 0, 0, 0.1783], ["Sb", "4e", 0, 0, 0.3625]], "relaxed_in": "r²SCAN+rVV10", "starting_structure": "a guess, made by putting other elements into another crystal's structure, with its cell estimated from like compounds, by learned potentials and a fit to DFT's volumes"}, "ground_state": {"method": "r²SCAN+rVV10", "program": "dft", "energy_above_hull_meV_per_atom": 0, "magnetic_order": "ferromagnetic"}, "notes_on_the_results": {"notes": ["At Sb the calculation gives a contact hyperfine field of −29.4 T, counted as positive along the crystal's net spin moment.", "By Löwdin's projections, Sb's valence shell holds 1.42 s and 3.67 p electrons, of which the p orbital along the axis of Vzz holds 1.22 electrons, and the two across it 1.23 each on average. These counts move charge from anions to cations, so they compare only between sites with like neighbours, and to about 0.03 electron. In our tests an imbalance of under 0.2 electron followed the gradient poorly. In a few test crystals an s electron was worth about −19 mm/s of shift, and a p electron +1.", "The remaining notes are on the crystal's structure and ground state.", "r²SCAN+rVV10 can choose the wrong magnetic order in a metal."]}, "run_times": {"this_property": ["r²SCAN+rVV10 single point with electric field gradients, 2 runs (6 atoms, spin-polarised): 15 s (1,125 k-points) and 37 s (2,352 k-points) on 16 vCPUs (AMD EPYC).", "r²SCAN+rVV10 single point (6 atoms, 512 k-points, spin-polarised): 41 s on 4 vCPUs (AMD EPYC).", "Together these used 17 vCPU-minutes."]}}